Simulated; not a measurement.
{"formula": "Na5Hf2F13", "space_group": "C2/m", "property": "point defect", "of": {"defect": "S on F's site", "site": ["F", "8j", 0.0619, 0.2618, 0.2498]}, "method": {"name": "r²SCAN supercell at one k-point, searched from several starting structures in PBEsol, corrected for its size, and set against HSE06's band edges", "program": "VASP 6.6.1, with our DFT code for the band edges and the permittivity, and pydefect 0.10.1 for the correction", "known_error": "Twenty-four acceptors' levels were 0.26 eV from measured ones on average, and mostly too deep; formation energies were 0.5 eV off for Schottky and Frenkel pairs, nearly all in halides, and a like calculation of neutral oxygen vacancies was 0.8 eV off."}, "notes": ["Only the nearest neighbours are listed, so longer bonds may be left out.", "The remaining notes are on the crystal's structure and ground state.", "The gap of a halide in r²SCAN is typically 25 to 35% too narrow, by our tests."], "caution": "Some of these results are doubtful; see the notes after them.", "structure": {"cell": {"a": 11.526, "b": 5.476, "c": 8.376, "beta": 97.25}, "sites": [["Na", "2a", 0, 0, 0], ["Na", "4i", 0.164, 0, 0.4278], ["Na", "4i", 0.2777, 0, 0.8456], ["Hf", "4i", 0.4268, 0, 0.2558], ["F", "2d", 0, 0.5, 0.5], ["F", "8j", 0.0619, 0.2618, 0.2498], ["F", "8j", 0.1337, 0.2741, 0.9303], ["F", "8j", 0.1814, 0.2624, 0.6429]], "relaxed_in": "r²SCAN", "starting_structure": "a measured one from the Crystallography Open Database"}, "values": {"stable_charges": null, "transition_levels": null, "formation_energy_with_fermi_level_at_valence_band_top_eV": null, "formation_energy_with_fermi_level_in_mid_gap_eV": null}, "ground_state": {"method": "r²SCAN", "program": "our DFT code", "energy_above_hull_meV_per_atom": 0, "magnetic_order": "none"}, "notes_on_the_results": {"notes": ["Charges from +3 to −1 were calculated, in a supercell of 60 atoms whose images lie 9.9 Å apart. There, at one mean-value k-point, away from Γ, VASP relaxed 17 defect structures with PBEsol, and then, with r²SCAN, the best at each charge that the defect held. A relaxation stops, often at its first step in the second functional, once it is predicted to gain under 4 meV more in the first or 8 meV in the second, and that gain is counted. One that runs out of steps may have up to 50 meV left. The size correction (after Kumagai and Oba) uses a static permittivity of 5.8 to 6.8 by axis. Of three sites it is on the one that is lowest at a charge of −1, by 0.17 and 0.34 eV in PBEsol. Its other charges were started only there, and on another site its levels may differ. Of the four sites that F has, only three were calculated.", "The band edges are HSE06's, by our DFT code, 9.0 eV apart. Aligned by the mean electrostatic potential, HSE06's valence-band top lies 1.06 eV below r²SCAN's, and its conduction-band bottom 0.36 eV above r²SCAN's, whose gap is 7.60 eV with the supercell's settings. These values leave out spin–orbit coupling, which hardly changes the ground state's gap. Unless it is said below, a deep level stays put while those edges move, so its depth changes by that edge's shift.", "The defect's levels aren't settled, since at a charge of +3 the whole cell rearranged. Started from the same rearrangement, the perfect supercell gains nothing that matters in PBEsol, so the rearrangement is the defect's own, and reaches too far for this cell.", "The study goes on without counting those runs of the defect, so none of the numbers below is settled. That leaves no calculated state at a charge of +3, though one there may be stable. It may lie far lower, so any formation energy below may be far too high, and any charge beyond those that were calculated is a guess. As the Fermi level rises through the gap, the defect's charge goes from +2 to +1, then 0, then −1. (+2/+1) lies 2.81 eV above the valence-band top and 6.21 eV below the conduction-band bottom. (+1/0) lies 3.78 eV above the valence-band top and 5.24 eV below the conduction-band bottom. (0/−1) lies 5.02 eV above the valence-band top and 4.00 eV below the conduction-band bottom. A missing state could only deepen the acceptor level.", "At a charge of −1, it has 1 Hf at 2.35 Å and 3 Na at 2.52 to 2.66 Å, where F had 1 Hf at 2.04 Å and 3 Na at 2.28 to 2.56 Å. At a charge of 0, with one unpaired electron and 84% of the atoms' spin on one S, it has 1 Hf at 2.51 Å, 3 Na at 2.53 to 2.91 Å and 5 F at 2.78 to 3.01 Å, where F had 1 Hf at 2.04 Å, 3 Na at 2.28 to 2.56 Å and 5 F at 2.55 to 2.98 Å, and lies 0.3 Å off the site. At a charge of +1, it has 1 F at 1.79 Å, where F had 1 Hf at 2.04 Å and 2 Na at 2.28 to 2.48 Å (of which 2 Na are now 2.71 to 3.14 Å away and 1 Hf is now 2.68 Å away), and lies 0.9 Å off the site, and one Na atom has moved 1.2 Å away from the defect's site. At a charge of +2, with one unpaired electron and 79% of the atoms' spin on one S, it has 1 F at 1.69 Å, where F had 1 Hf at 2.04 Å and 2 Na at 2.28 to 2.48 Å (of which 2 Na are now 3.06 to 3.26 Å away and 1 Hf is now 2.82 Å away), and lies 1.0 Å off the site, and one Na atom has moved 1.7 Å away from the defect's site.", "Formation energy, not settled: 2.25 eV with the Fermi level in mid-gap (−4.34 eV at the valence-band top and −1.75 eV at the conduction-band bottom), under the conditions of growth that favour the defect most, with chemical potentials, counted from the elements at 0 K, of 0.00 eV for S and −3.79 eV for F, in equilibrium with elemental S, solid Na₂S₅ from the Materials Project and solid Na₂HfS₃ (structure by analogy). Where the energy is below zero, the defect would form until it had moved the Fermi level.", "At a charge of −1 the defect can capture a hole from the valence-band top, which frees 5.02 eV. Its luminescence isn't settled, since its levels aren't, so these numbers are only for information. The atoms then move, by 3.6 amu^½ Å in mass-weighted distance, and give 1.56 eV to phonons, so the emission peaks at 3.46 eV. Of that relaxation, 0.72 eV is the correction for the cell's size, mostly for the ions' polarisation beyond it. The motion and its forces are only those within the cell. By the forces that set off that motion, the phonons' mean energy is 40 meV, and so the Huang–Rhys factor is 39. That makes the band 0.59 eV wide at half its height in the cold, and 0.73 eV at 300 K. The two states' parabolas cross 1.9 eV up, which is the classical barrier to capture without light. Any error in HSE06's gap passes into these energies.", "At a charge of +3 at least one starting structure didn't settle, or rearranged the whole cell, and is left out.", "These further numbers aren't settled. A state at a charge of +3 isn't counted, since the whole cell rearranged. If it is counted, then by r²SCAN's own states, at +3, +2, +1, 0 and −1, (+3/+1) lies 2.85 eV above the valence-band top."]}, "run_times": {"this_property": ["Our DFT code, r²SCAN single point (20 atoms, 36 k-points): 10 s on 4 vCPUs (Intel Xeon).", "Our DFT code, HSE06 single point with band energies (20 atoms, 30 k-points, bands at 2 k-points): 86 s on 16 vCPUs (Intel Xeon).", "Our DFT code, r²SCAN single point with band energies (20 atoms, 72 k-points, bands at 4 k-points): 13 s on 4 vCPUs (Intel Xeon).", "Our DFT code, r²SCAN DFPT Γ-point phonons, permittivity and Born charges with their ground state (20 atoms, 36 k-points, further k-points of its own for the field's response): 45 s on 16 vCPUs (Intel Xeon).", "pydefect, finite-size charge corrections, 20 runs: 1 to 3 s each on 4 vCPUs, summing to 40 s.", "Its runs, timed or not, include those on the perfect crystal, and any on an element, but not those behind its hull of competing phases."]}}